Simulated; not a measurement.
{"formula": "LiI", "space_group": "Fm-3m", "property": "the optical frequencies, with the atoms that move in each", "method": {"name": "lattice dynamics at Γ, starting from the crystal as relaxed in HSE06", "program": "our DFT code", "run_in": "HSE06", "as_run": ["Our DFT code calculated the vibrations at Γ by perturbation theory in HSE06, for the relaxed crystal."], "in_general": "The harmonic frequencies at the zone centre of the primitive cell are calculated in the ground state's own method and magnetic order, for a metal or an insulator. They leave out the longitudinal shift, anharmonicity and the rest of the zone, so they can't show that a crystal is stable. Against 15 or more crystals' measurements, r²SCAN's and HSE06's highest frequency was typically 2 or 3% off, more if soft. Our DFT code gives the force constants, or VASP the forces on displaced atoms, from which our own scripts take them. The scripts impose the crystal's symmetry and the acoustic sum rule, and find the modes."}, "notes": ["Our DFT code calculated the vibrations at Γ by perturbation theory in HSE06, for the relaxed crystal."], "values": {"lowest_optical_vibration_at_Γ_in_cm⁻¹": 114, "highest_vibration_at_Γ_without_the_longitudinal_shift_in_cm⁻¹": 114}, "structure": {"cell": {"a": 6.003}, "sites": [["Li", "4a", 0, 0, 0], ["I", "4b", 0.5, 0.5, 0.5]], "relaxed_in": "HSE06", "starting_structure": "a measured one from the Crystallography Open Database"}, "notes_on_the_results": {"notes": ["Optical vibrations at Γ in cm⁻¹: 114 (×3). Its kinetic energy is 95% Li. In a polar crystal these are the transverse frequencies.", "Each element's frequency in cm⁻¹, if one of its atoms moved in every primitive cell, all in step, with the other atoms held, as a root mean square over sites and directions: Li 111 and I 26. The root mean square of all the frequencies at Γ, with the three acoustic ones as zero, is 81 cm⁻¹."]}, "run_times": {"this_calculation": ["Our DFT code, HSE06 DFPT Γ-point phonons with their ground state (2 atoms, 6×6×6 k-mesh): 19 s on 16 vCPUs (Intel Xeon)."]}}